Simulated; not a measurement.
{"material": "ZrZn on α-Ga₂O₃(0001)", "family": "contacts to zinc oxide and gallium oxide", "design": {"semiconductor": "alpha-Ga2O3", "face": "(0001)", "contact": "ZrZn"}, "name": "ZrZn on α-Ga₂O₃(0001)", "semiconductor": "alpha-Ga2O3", "semiconductor_face": "(0001)", "contact": "ZrZn", "contact_structure": "relaxed from COD 1540230", "contact_space_group": "Pm-3m", "spin": "none, so any magnetic order is left out", "terminating_element": null, "segregated_element": null, "method": "Periodic cells of alternating semiconductor and contact, each with two interfaces and its own orientation of the contact, which takes the strain. The learned potential PET-MAD chose each cell's endings and arrangement. Our DFT code then relaxed all but the semiconductor's middle in r²SCAN (PAW, 480 eV). A barrier joins r²SCAN's Fermi level to the bulk's HSE06 band edges through the electrostatic potential in that middle, with spin–orbit coupling in the valence edge. It and the interface energy are means of the cell's two interfaces. The interface energy is against the bulk semiconductor and the strained contact, whose strain energy is the learned potential's, at the chemical potentials given, which are in the middle of any range that is left free, and against the pure element for any added atoms. That with no reservoir has each cell at the potentials that favour it least, of those that the two crystals allow. A relaxation has settled once its forces are under 0.12 eV/Å and the next step promises under 0.03 eV, or once they are under 0.35 eV/Å and two steps have gained under 0.03 eV.", "check_against_measurements": {"summary": "This method failed its comparison with measurements on such contacts. Against published electron barriers of 28 contacts on ZnO and β-Ga₂O₃, it was 0.57 eV off (root mean square), and 0.28 eV too low on average. The difference between two contacts was 0.75 eV off, which is worse than the 0.25 eV of predicting none, as it makes barriers vary with the metal far more than measured ones do. Compounds and interface energies are unchecked. That comparison came before the search was made to favour stoichiometric faces, and a rerun of most of its cases was still worse than predicting none. The calculated gaps of ZnO and β-Ga₂O₃ are only 2.50 and 4.19 eV, against a measured 3.35 (as quoted in Allen's thesis, University of Canterbury, 2008) and 4.88 (as quoted by Mock et al., Physical Review B 96, 245205, 2017), so hole barriers are probably too low. So these values are this method's, and aren't known to be a real contact's.", "properties": {}}, "notes": ["every interface is clean and at 0 K; the search lets the outer 3 to 4 Å of each crystal mix, which for a reactive metal can take up most or all of the contact, as that may be only 11 Å thick", "the search is short and can miss the lowest arrangement, and the barriers have no image lowering or band bending", "the k-mesh is shifted to leave out the zone's centre, so states at a band's very edge aren't sampled; a negative barrier means that the Fermi level lies in the band, and its size is rough", "VASP supplied the band edges' small steps from the k-mesh to the true extrema, and the spin–orbit shift", "in choosing the cells, any more or less O than a stoichiometric face has was priced at whichever end of the semiconductor's range of chemical potentials favours it least"], "caution": "Some of these results are doubtful; see the notes after them.", "electron_barrier_eV": 0.1, "hole_barrier_eV": 4.52, "hse06_band_gap_eV": 4.62, "interface_energy_J_per_m2": -3.04, "interface_energy_with_no_reservoir_J_per_m2": -0.69, "values_are": "means over the cells", "cells_without_a_result": 0, "barrier_standard_error_eV": 0.34, "barrier_standard_error_is": "from the difference between a cell's two interfaces", "chemical_potentials_against_the_elements_eV": {"Ga": -2.59, "O": -1.72, "Zr": -0.33, "Zn": -0.33}, "cells": [{"contact_face": "(111)", "contact_strains_percent": [6.1, 6.1], "area_angstrom2": 43.0, "formula": "Ga35O61Zn11Zr15", "electron_barrier_eV": -0.1, "hole_barrier_eV": 4.72, "interface_energy_J_per_m2": -3.78, "rough_electron_barriers_at_the_semiconductors_upper_and_lower_faces_from_the_field_in_its_middle_eV": [0.45, -0.65], "depth_of_the_deepest_atom_whose_bonding_differs_from_the_bulks_angstrom": 3.8, "k_mesh": [6, 4, 1], "largest_force_eV_per_angstrom": 0.19, "relaxation_settled": true, "thickest_mixed_layer_angstrom": 2.9, "contact_atoms": 26, "contact_atoms_over_3.6_angstrom_from_the_semiconductors": 9, "structure_from_the_learned_potential": {"lattice_angstrom": [[4.984, 0.0, 0.0], [0.0, 8.633, 0.0], [-2.001, 1.645, 33.23]], "species": ["Zn", "Zn", "Zr", "O", "Zn", "Zr", "Zr", "Zr", "O", "O", "O", "O", "O", "O", "Ga", "Ga", "Ga", "Ga", "O", "O", "O", "O", "O", "O", "Ga", "Ga", "Ga", "Ga", "O", "O", "O", "O", "O", "O", "Ga", "Ga", "Ga", "Ga", "O", "O", "O", "O", "O", "O", "Ga", "Ga", "Ga", "Ga", "O", "O", "O", "O", "O", "O", "Ga", "Ga", "Ga", "Ga", "O", "O", "O", "O", "O", "O", "Ga", "Ga", "Ga", "Ga", "O", "O", "O", "O", "O", "O", "Ga", "Ga", "Ga", "Ga", "O", "O", "O", "O", "O", "O", "Ga", "Ga", "Ga", "Ga", "O", "O", "O", "O", "O", "O", "Ga", "Zr", "Ga", "Ga", "O", "O", "O", "O", "O", "Zr", "Zr", "O", "Zr", "Zn", "Zn", "Zr", "Zn", "Zn", "Zr", "Zr", "Zn", "Zn", "Zr", "Zr", "Zn", "Zn", "Zr", "Zr"], "cartesian_positions_angstrom": [[1.939, 3.868, -14.784], [4.497, 7.751, -14.72], [4.588, 2.253, -14.309], [1.184, 0.382, -13.701], [0.158, 5.121, -13.385], [2.331, 7.095, -13.054], [2.492, 3.79, -12.157], [4.958, 0.409, -11.998], [3.873, 2.24, -12.222], [1.356, 1.952, -11.354], [3.167, 5.7, -11.426], [3.113, 8.324, -11.359], [0.871, 7.212, -11.294], [0.645, 4.312, -11.257], [4.87, 5.795, -10.429], [2.61, 1.227, -10.237], [0.292, 2.968, -9.913], [2.414, 7.075, -9.922], [4.349, 1.325, -9.534], [4.238, 4.36, -9.072], [1.923, 2.694, -8.952], [4.18, 7.024, -9.074], [1.78, 0.045, -9.002], [1.513, 5.689, -9.011], [-0.006, 8.59, -8.2], [2.565, 4.315, -8.122], [0.05, 5.727, -7.572], [2.399, 1.458, -7.37], [3.465, 0.004, -6.856], [3.287, 2.988, -6.76], [0.655, 1.318, -6.812], [0.757, 7.325, -6.799], [1.004, 4.281, -6.771], [3.284, 5.62, -6.786], [-0.005, 2.894, -5.866], [2.498, 7.183, -5.922], [4.985, -0.008, -5.3], [2.488, 4.326, -5.283], [1.754, 8.525, -4.572], [4.218, 1.557, -4.531], [1.52, 2.863, -4.538], [4.23, 4.196, -4.52], [1.723, 5.896, -4.538], [4.004, 7.188, -4.549], [2.492, 1.439, -3.657], [0.0, 5.755, -3.657], [0.0, 2.878, -3.064], [2.492, 7.194, -3.064], [0.757, 4.445, -2.24], [3.249, 2.75, -2.24], [0.979, 1.439, -2.24], [3.249, 0.128, -2.24], [0.757, 7.066, -2.24], [3.471, 5.755, -2.24], [2.492, 4.316, -1.417], [0.0, 0.0, -1.417], [2.492, 1.439, -0.823], [0.0, 5.755, -0.823], [4.228, 1.311, 0.0], [1.736, 3.006, 0.0], [4.005, 4.316, 0.0], [1.736, 5.627, 0.0], [4.228, 7.322, 0.0], [1.513, 8.633, 0.0], [0.0, 2.878, 0.823], [2.492, 7.194, 0.823], [2.492, 4.316, 1.417], [4.984, 8.633, 1.417], [3.249, 5.884, 2.24], [0.757, 4.188, 2.24], [3.471, 2.878, 2.24], [0.757, 1.567, 2.24], [3.249, 8.505, 2.24], [0.979, 7.194, 2.24], [0.0, 5.755, 3.064], [2.492, 1.439, 3.064], [0.0, 2.878, 3.657], [2.492, 7.194, 3.657], [1.73, 2.763, 4.584], [4.248, 4.417, 4.556], [1.548, 5.737, 4.543], [4.226, 7.027, 4.489], [1.701, 0.147, 4.484], [4.013, 1.465, 4.505], [2.526, 4.32, 5.37], [4.957, 8.616, 5.266], [0.046, 5.689, 5.881], [2.464, 1.488, 5.879], [3.409, 0.018, 6.552], [0.791, 1.236, 6.914], [0.726, 7.292, 6.699], [3.353, 2.958, 6.905], [1.059, 4.297, 6.859], [3.354, 5.576, 6.826], [5.139, 2.837, 7.678], [2.48, 7.212, 7.734], [4.767, -0.007, 8.224], [2.665, 4.188, 8.264], [1.371, -0.393, 9.288], [1.982, 5.735, 9.185], [4.359, 1.814, 9.263], [1.678, 2.813, 9.202], [4.384, 4.479, 9.28], [2.692, 0.983, 10.135], [0.07, 6.386, 10.055], [3.717, 7.818, 10.802], [0.166, 3.129, 10.813], [2.495, 4.851, 11.112], [1.474, 1.112, 12.698], [2.982, 7.224, 12.571], [3.978, 1.256, 12.81], [5.343, 5.419, 12.819], [5.235, 7.903, 14.57], [2.776, 3.666, 13.408], [2.413, 6.032, 14.852], [5.299, 2.348, 14.662], [2.723, 0.884, 15.567], [4.909, 4.965, 15.756], [4.797, 8.041, 17.299], [2.42, 3.641, 16.228], [5.092, 2.201, 17.548], [2.297, 6.754, 17.374]]}, "structure_relaxed_in_r2scan": {"lattice_angstrom": [[4.984, 0.0, 0.0], [0.0, 8.633, 0.0], [-2.071, 1.927, 33.167]], "species": ["Zn", "Zn", "Zr", "O", "Zn", "Zr", "Zr", "Zr", "O", "O", "O", "O", "O", "O", "Ga", "Ga", "Ga", "Ga", "O", "O", "O", "O", "O", "O", "Ga", "Ga", "Ga", "Ga", "O", "O", "O", "O", "O", "O", "Ga", "Ga", "Ga", "Ga", "O", "O", "O", "O", "O", "O", "Ga", "Ga", "Ga", "Ga", "O", "O", "O", "O", "O", "O", "Ga", "Ga", "Ga", "Ga", "O", "O", "O", "O", "O", "O", "Ga", "Ga", "Ga", "Ga", "O", "O", "O", "O", "O", "O", "Ga", "Ga", "Ga", "Ga", "O", "O", "O", "O", "O", "O", "Ga", "Ga", "Ga", "Ga", "O", "O", "O", "O", "O", "O", "Ga", "Zr", "Ga", "Ga", "O", "O", "O", "O", "O", "Zr", "Zr", "O", "Zr", "Zn", "Zn", "Zr", "Zn", "Zn", "Zr", "Zr", "Zn", "Zn", "Zr", "Zr", "Zn", "Zn", "Zr", "Zr"], "cartesian_positions_angstrom": [[1.938, 3.867, -14.724], [4.504, 7.657, -14.772], [4.522, 2.31, -14.388], [1.196, 0.376, -13.798], [0.21, 5.222, -13.525], [2.328, 7.098, -13.03], [2.473, 3.784, -12.113], [4.953, 0.417, -12.109], [3.86, 2.232, -12.317], [1.325, 1.911, -11.325], [3.166, 5.728, -11.343], [3.154, 8.345, -11.33], [0.902, 7.24, -11.227], [0.65, 4.292, -11.167], [4.873, 5.818, -10.454], [2.628, 1.227, -10.258], [0.267, 2.966, -9.875], [2.427, 7.071, -9.93], [4.296, 1.379, -9.399], [4.258, 4.394, -8.976], [1.901, 2.711, -8.908], [4.193, 7.034, -9.032], [1.806, 0.074, -8.958], [1.536, 5.724, -8.94], [0.006, 8.592, -8.206], [2.563, 4.326, -8.117], [0.042, 5.727, -7.589], [2.414, 1.449, -7.425], [3.475, 0.012, -6.798], [3.274, 2.98, -6.711], [0.689, 1.312, -6.753], [0.752, 7.327, -6.759], [1.004, 4.303, -6.713], [3.286, 5.619, -6.724], [-0.0, 2.893, -5.874], [2.496, 7.186, -5.927], [4.983, -0.006, -5.317], [2.49, 4.326, -5.293], [1.744, 8.515, -4.521], [4.227, 1.558, -4.487], [1.515, 2.873, -4.49], [4.226, 4.188, -4.477], [1.733, 5.894, -4.492], [4.003, 7.195, -4.504], [2.492, 1.439, -3.657], [0.0, 5.755, -3.657], [0.0, 2.878, -3.064], [2.492, 7.194, -3.064], [0.757, 4.445, -2.24], [3.249, 2.75, -2.24], [0.979, 1.439, -2.24], [3.249, 0.128, -2.24], [0.757, 7.066, -2.24], [3.471, 5.755, -2.24], [2.492, 4.316, -1.417], [0.0, 0.0, -1.417], [2.492, 1.439, -0.823], [0.0, 5.755, -0.823], [4.228, 1.311, 0.0], [1.736, 3.006, 0.0], [4.005, 4.316, 0.0], [1.736, 5.627, 0.0], [4.228, 7.322, 0.0], [1.513, 8.633, 0.0], [0.0, 2.878, 0.823], [2.492, 7.194, 0.823], [2.492, 4.316, 1.417], [4.984, 8.633, 1.417], [3.249, 5.884, 2.24], [0.757, 4.188, 2.24], [3.471, 2.878, 2.24], [0.757, 1.567, 2.24], [3.249, 8.505, 2.24], [0.979, 7.194, 2.24], [0.0, 5.755, 3.064], [2.492, 1.439, 3.064], [0.0, 2.878, 3.657], [2.492, 7.194, 3.657], [1.74, 2.761, 4.529], [4.239, 4.426, 4.503], [1.542, 5.72, 4.48], [4.23, 7.041, 4.447], [1.685, 0.146, 4.435], [4.008, 1.46, 4.463], [2.525, 4.315, 5.374], [4.952, 8.625, 5.31], [0.048, 5.687, 5.872], [2.442, 1.487, 5.886], [3.37, 0.008, 6.52], [0.745, 1.259, 6.847], [0.763, 7.276, 6.624], [3.342, 2.968, 6.829], [1.055, 4.29, 6.783], [3.338, 5.588, 6.759], [5.127, 2.871, 7.726], [2.464, 7.195, 7.731], [4.728, 0.053, 8.287], [2.661, 4.134, 8.256], [1.357, -0.425, 9.25], [1.996, 5.689, 9.142], [4.319, 1.771, 9.235], [1.64, 2.764, 9.106], [4.401, 4.397, 9.123], [2.641, 0.956, 10.209], [0.077, 6.32, 10.083], [3.634, 7.723, 10.671], [0.15, 3.141, 10.814], [2.424, 4.857, 11.071], [1.586, 1.109, 12.678], [3.116, 7.194, 12.59], [4.123, 1.203, 12.74], [5.511, 5.453, 12.816], [5.41, 7.909, 14.523], [2.957, 3.618, 13.297], [2.355, 5.866, 14.753], [5.44, 2.495, 14.49], [2.827, 0.906, 15.388], [4.834, 5.076, 15.784], [4.682, 8.206, 17.282], [2.33, 3.648, 16.124], [5.016, 2.333, 17.464], [2.154, 6.958, 17.159]]}}, {"contact_face": "(111)", "contact_strains_percent": [6.1, 6.1], "area_angstrom2": 43.0, "formula": "Ga42O68Zn13Zr15", "electron_barrier_eV": 0.3, "hole_barrier_eV": 4.32, "interface_energy_J_per_m2": -2.3, "rough_electron_barriers_at_the_semiconductors_upper_and_lower_faces_from_the_field_in_its_middle_eV": [0.71, -0.11], "k_mesh": [6, 4, 1], "largest_force_eV_per_angstrom": 0.062, "relaxation_settled": true, "thickest_mixed_layer_angstrom": 0.8, "contact_atoms": 28, "contact_atoms_over_3.6_angstrom_from_the_semiconductors": 13, "structure_from_the_learned_potential": {"lattice_angstrom": [[4.984, 0.0, 0.0], [0.0, 8.633, 0.0], [1.049, -3.43, 38.042]], "species": ["Zn", "Zn", "Zr", "Zr", "Zn", "Zn", "Zn", "O", "Zr", "Zr", "Zr", "O", "O", "O", "O", "O", "Ga", "Ga", "Ga", "Ga", "O", "O", "O", "O", "O", "O", "Ga", "Ga", "Ga", "Ga", "O", "O", "O", "O", "O", "O", "Ga", "Ga", "Ga", "Ga", "O", "O", "O", "O", "O", "O", "Ga", "Ga", "Ga", "Ga", "O", "O", "O", "O", "O", "O", "Ga", "Ga", "Ga", "Ga", "O", "O", "O", "O", "O", "O", "Ga", "Ga", "Ga", "Ga", "O", "O", "O", "O", "O", "O", "Ga", "Ga", "Ga", "Ga", "O", "O", "O", "O", "O", "O", "Ga", "Ga", "Ga", "Ga", "O", "O", "O", "O", "O", "O", "Ga", "Ga", "Ga", "Ga", "O", "O", "O", "O", "O", "O", "Ga", "Ga", "Ga", "Ga", "O", "O", "O", "O", "O", "O", "Ga", "Ga", "Zr", "Zr", "O", "O", "Zn", "Zn", "Zr", "Zr", "Zn", "Zn", "Zr", "Zr", "Zn", "Zn", "Zr", "Zr", "Zn", "Zn", "Zr", "Zr"], "cartesian_positions_angstrom": [[1.699, 4.922, -16.631], [3.639, 0.488, -16.354], [4.11, 6.332, -15.612], [1.088, 1.208, -15.143], [2.959, 3.535, -14.828], [0.444, 3.955, -14.742], [1.633, 6.968, -14.678], [0.437, 0.932, -13.238], [4.315, 7.881, -12.698], [1.925, 5.179, -12.447], [4.408, 2.611, -12.38], [3.236, 0.819, -11.805], [2.682, 3.416, -11.688], [0.22, 4.411, -11.647], [0.75, 6.957, -11.593], [3.219, 6.45, -11.328], [1.829, 1.636, -10.792], [4.799, 5.758, -10.35], [2.417, 7.199, -9.73], [4.933, 2.752, -9.613], [1.609, 0.135, -9.276], [1.462, 5.701, -9.142], [4.157, 4.412, -9.07], [4.172, 7.064, -8.999], [1.74, 2.768, -8.931], [3.971, 1.373, -8.883], [2.45, 4.329, -8.128], [0.002, 8.623, -8.134], [2.526, 1.471, -7.591], [4.946, 5.754, -7.516], [0.778, 7.316, -6.825], [3.205, 5.639, -6.793], [0.949, 4.323, -6.777], [0.792, 1.291, -6.765], [3.448, 8.613, -6.758], [3.259, 3.035, -6.733], [0.008, 2.864, -5.899], [2.481, 7.206, -5.888], [4.976, 0.007, -5.304], [2.503, 4.307, -5.288], [1.729, 8.501, -4.509], [4.222, 1.57, -4.516], [1.511, 2.871, -4.517], [4.238, 4.198, -4.51], [1.731, 5.883, -4.526], [4.016, 7.183, -4.528], [2.492, 1.439, -3.657], [0.0, 5.755, -3.657], [0.0, 2.878, -3.064], [2.492, 7.194, -3.064], [0.757, 4.445, -2.24], [3.249, 2.75, -2.24], [0.979, 1.439, -2.24], [3.249, 0.128, -2.24], [0.757, 7.066, -2.24], [3.471, 5.755, -2.24], [2.492, 4.316, -1.417], [0.0, 0.0, -1.417], [2.492, 1.439, -0.823], [0.0, 5.755, -0.823], [4.228, 1.311, 0.0], [1.736, 3.006, 0.0], [4.005, 4.316, 0.0], [1.736, 5.627, 0.0], [4.228, 7.322, 0.0], [1.513, 8.633, 0.0], [0.0, 2.878, 0.823], [2.492, 7.194, 0.823], [2.492, 4.316, 1.417], [4.984, 8.633, 1.417], [3.249, 5.884, 2.24], [0.757, 4.188, 2.24], [3.471, 2.878, 2.24], [0.757, 1.567, 2.24], [3.249, 8.505, 2.24], [0.979, 7.194, 2.24], [0.0, 5.755, 3.064], [2.492, 1.439, 3.064], [0.0, 2.878, 3.657], [2.492, 7.194, 3.657], [1.73, 2.746, 4.512], [4.232, 4.442, 4.512], [1.516, 5.762, 4.513], [4.222, 7.066, 4.515], [1.742, 0.124, 4.514], [4.009, 1.444, 4.515], [2.492, 4.316, 5.293], [4.986, 8.634, 5.292], [0.0, 5.757, 5.891], [2.493, 1.438, 5.892], [0.98, 4.326, 6.756], [3.241, 3.001, 6.762], [0.764, 1.307, 6.764], [3.261, 5.628, 6.764], [0.749, 7.322, 6.768], [3.463, 0.006, 6.775], [0.001, 2.882, 7.526], [2.488, 7.188, 7.535], [4.983, 0.004, 8.128], [2.491, 4.32, 8.132], [1.745, 5.882, 9.006], [4.22, 4.192, 9.004], [4.233, 1.569, 9.01], [1.508, 2.894, 9.015], [4.021, 7.212, 9.041], [1.712, 8.514, 9.055], [2.495, 1.461, 9.778], [0.01, 5.746, 9.795], [4.958, 2.896, 10.356], [2.509, 7.193, 10.366], [3.243, 0.171, 11.263], [3.452, 5.759, 11.263], [3.221, 2.762, 11.246], [0.814, 6.984, 11.281], [0.688, 4.434, 11.285], [0.915, 1.509, 11.32], [0.04, 8.557, 11.867], [2.426, 4.358, 12.179], [2.501, 1.58, 12.901], [4.871, 5.638, 12.942], [4.172, 7.55, 13.393], [1.376, 0.015, 13.404], [2.447, 6.887, 14.356], [4.922, 2.856, 14.266], [2.436, 4.184, 14.977], [0.097, 8.513, 15.064], [4.916, 5.56, 16.004], [2.7, 1.388, 15.933], [2.499, 7.04, 17.14], [0.162, 2.761, 16.997], [0.044, 8.492, 17.902], [2.668, 4.183, 17.758], [0.098, 5.598, 18.848], [2.567, 1.303, 18.693], [2.669, 7.083, 19.971], [0.02, 2.67, 19.707], [2.494, 4.18, 20.493], [0.205, 8.463, 20.67]]}, "structure_relaxed_in_r2scan": {"lattice_angstrom": [[4.984, 0.0, 0.0], [0.0, 8.633, 0.0], [1.043, -3.408, 38.009]], "species": ["Zn", "Zn", "Zr", "Zr", "Zn", "Zn", "Zn", "O", "Zr", "Zr", "Zr", "O", "O", "O", "O", "O", "Ga", "Ga", "Ga", "Ga", "O", "O", "O", "O", "O", "O", "Ga", "Ga", "Ga", "Ga", "O", "O", "O", "O", "O", "O", "Ga", "Ga", "Ga", "Ga", "O", "O", "O", "O", "O", "O", "Ga", "Ga", "Ga", "Ga", "O", "O", "O", "O", "O", "O", "Ga", "Ga", "Ga", "Ga", "O", "O", "O", "O", "O", "O", "Ga", "Ga", "Ga", "Ga", "O", "O", "O", "O", "O", "O", "Ga", "Ga", "Ga", "Ga", "O", "O", "O", "O", "O", "O", "Ga", "Ga", "Ga", "Ga", "O", "O", "O", "O", "O", "O", "Ga", "Ga", "Ga", "Ga", "O", "O", "O", "O", "O", "O", "Ga", "Ga", "Ga", "Ga", "O", "O", "O", "O", "O", "O", "Ga", "Ga", "Zr", "Zr", "O", "O", "Zn", "Zn", "Zr", "Zr", "Zn", "Zn", "Zr", "Zr", "Zn", "Zn", "Zr", "Zr", "Zn", "Zn", "Zr", "Zr"], "cartesian_positions_angstrom": [[1.711, 4.929, -16.54], [3.527, 0.547, -16.293], [4.118, 6.372, -15.527], [0.976, 1.375, -15.144], [3.0, 3.571, -14.805], [0.414, 4.059, -14.651], [1.665, 7.1, -14.648], [0.487, 0.933, -13.209], [4.388, 7.908, -12.664], [1.957, 5.198, -12.468], [4.436, 2.659, -12.41], [3.286, 0.828, -11.803], [2.748, 3.451, -11.624], [0.316, 4.372, -11.532], [0.835, 6.967, -11.472], [3.274, 6.446, -11.308], [1.886, 1.76, -10.948], [4.809, 5.753, -10.33], [2.374, 7.212, -9.79], [4.961, 2.751, -9.618], [1.638, 0.111, -9.112], [1.464, 5.721, -9.057], [4.175, 4.413, -9.018], [4.148, 7.052, -8.964], [1.737, 2.79, -8.918], [4.004, 1.378, -8.871], [2.458, 4.327, -8.118], [-0.012, 8.596, -8.129], [2.498, 1.432, -7.662], [4.951, 5.747, -7.525], [0.753, 7.3, -6.755], [3.215, 5.624, -6.749], [0.947, 4.322, -6.735], [0.786, 1.285, -6.727], [3.445, 8.615, -6.728], [3.243, 3.009, -6.716], [-0.004, 2.851, -5.912], [2.481, 7.2, -5.89], [4.976, 0.004, -5.314], [2.498, 4.297, -5.298], [1.726, 8.495, -4.48], [4.225, 1.565, -4.487], [1.506, 2.872, -4.486], [4.23, 4.19, -4.482], [1.736, 5.877, -4.494], [4.008, 7.188, -4.493], [2.492, 1.439, -3.657], [0.0, 5.755, -3.657], [0.0, 2.878, -3.064], [2.492, 7.194, -3.064], [0.757, 4.445, -2.24], [3.249, 2.75, -2.24], [0.979, 1.439, -2.24], [3.249, 0.128, -2.24], [0.757, 7.066, -2.24], [3.471, 5.755, -2.24], [2.492, 4.316, -1.417], [0.0, 0.0, -1.417], [2.492, 1.439, -0.823], [0.0, 5.755, -0.823], [4.228, 1.311, 0.0], [1.736, 3.006, 0.0], [4.005, 4.316, 0.0], [1.736, 5.627, 0.0], [4.228, 7.322, 0.0], [1.513, 8.633, 0.0], [0.0, 2.878, 0.823], [2.492, 7.194, 0.823], [2.492, 4.316, 1.417], [4.984, 8.633, 1.417], [3.249, 5.884, 2.24], [0.757, 4.188, 2.24], [3.471, 2.878, 2.24], [0.757, 1.567, 2.24], [3.249, 8.505, 2.24], [0.979, 7.194, 2.24], [0.0, 5.755, 3.064], [2.492, 1.439, 3.064], [0.0, 2.878, 3.657], [2.492, 7.194, 3.657], [1.736, 2.747, 4.475], [4.225, 4.445, 4.476], [1.513, 5.754, 4.477], [4.229, 7.066, 4.476], [1.736, 0.127, 4.477], [4.005, 1.435, 4.477], [2.49, 4.314, 5.31], [4.985, 8.631, 5.309], [-0.002, 5.753, 5.902], [2.493, 1.434, 5.902], [0.978, 4.313, 6.714], [3.25, 3.003, 6.717], [0.756, 1.304, 6.718], [3.248, 5.624, 6.721], [0.756, 7.319, 6.724], [3.467, -0.009, 6.727], [0.002, 2.875, 7.542], [2.487, 7.183, 7.558], [4.981, -0.008, 8.141], [2.492, 4.309, 8.15], [1.737, 5.87, 8.964], [4.231, 4.187, 8.96], [4.221, 1.564, 8.953], [1.508, 2.873, 8.96], [4.012, 7.182, 8.98], [1.728, 8.5, 8.977], [2.488, 1.438, 9.806], [0.01, 5.74, 9.832], [4.956, 2.881, 10.359], [2.514, 7.179, 10.382], [3.272, 0.141, 11.188], [3.455, 5.735, 11.228], [3.222, 2.749, 11.197], [0.8, 6.996, 11.211], [0.698, 4.424, 11.234], [0.961, 1.467, 11.206], [0.047, 8.577, 11.896], [2.418, 4.363, 12.205], [2.526, 1.595, 12.892], [4.87, 5.586, 12.96], [4.257, 7.508, 13.368], [1.511, -0.085, 13.333], [2.546, 6.903, 14.37], [4.901, 2.758, 14.187], [2.425, 4.189, 14.949], [0.211, 8.606, 14.955], [4.866, 5.626, 16.017], [2.743, 1.347, 15.936], [2.475, 7.098, 17.143], [0.139, 2.822, 16.997], [-0.014, 8.557, 17.818], [2.665, 4.24, 17.778], [0.074, 5.634, 18.9], [2.512, 1.383, 18.718], [2.654, 7.127, 19.978], [-0.074, 2.749, 19.72], [2.43, 4.248, 20.548], [0.155, 8.57, 20.616]]}}], "notes_on_the_results": {"notes": ["in cells 1 and 2 one or more of the contact's atoms have at least four O neighbours, as in their oxide, which the mixed layer's thickness can miss; the barrier is that of this reacted interface", "in cells 1 and 2 the two interfaces together hold much more O than the semiconductor's formula gives, as the search could add and remove atoms; a real contact with less O to draw on could have another barrier", "at electron barriers under 0.27 eV the Fermi level is inside r²SCAN's own conduction band, whose electrons may hold the barrier up", "in 1 of its 2 cells the two crystals have mixed, so the interface isn't abrupt: the barrier there is that of the mixed layer found, and not of the contact's own crystal and face, and the interface energy includes the heat of that reaction, as far as this thin cell and short search let it go", "the search could add or remove atoms at the chemical potentials given, as if from a reservoir, and the interface energy includes what that gained; had the two crystals been their only source, with pure elements left over, the same cells would give −0.69 J/m², or less if those elements reacted in turn", "in cell 1 the thin contact has sheared, changed its structure or lost its order, as most atoms in its middle have left its crystal's sites, and the interface energy includes what that gained"]}, "run_times": ["structure search with the learned potential PET-MAD, 2 runs (122 to 138 atoms): 434 to 615 s each on 16 vCPUs (AMD EPYC, Intel Xeon).", "r²SCAN relaxation in our DFT code, 2 runs (122 to 138 atoms): 244 to 341 s each on 16 vCPUs (Intel Xeon).", "r²SCAN single point in our DFT code (122 atoms): 907 s on 16 vCPUs (Intel Xeon).", "r²SCAN single point in our DFT code (138 atoms): 268 s on 16 vCPUs (Intel Xeon)."]}